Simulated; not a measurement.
{"formula": "Ru3IrGa4", "space_group": "Pmmm", "property": "plasma frequency and Fermi velocity", "method": {"name": "r²SCAN", "program": "The DFT code and BoltzTraP2 26.3.1", "known_error": "In our tests on 28 metals, its plasma frequencies missed the measured ones by 13% in the median and were mostly too high, most of all in the magnets Fe and FeSn, at 1.7 and 2.6 times the measured."}, "notes": ["BoltzTraP2 interpolated the bands from 2112 irreducible k-points. The sums over the Fermi surface are at 300 K, without spin–orbit coupling. The plasma frequency is Drude's, unscreened. All electrons are taken to have one mean free path λ, which isn't calculated. Correlations that make electrons heavier are left out.", "These are the figures of the magnetic order that is given, and can change much with that order."], "caution": "The crystal's structure or ground state is in some doubt; see the notes after the results.", "values": {"plasma_frequency_eV": 6.32, "rms_fermi_velocity_1e5_m_per_s": 5.34, "resistivity_times_mean_free_path_1e-16_ohm_m2": 8.37, "lowest_plasma_frequency_eV": 5.6, "highest_plasma_frequency_eV": 6.73, "resistivity_times_mean_free_path_along_best_axis_1e-16_ohm_m2": 6.67, "resistivity_times_mean_free_path_along_worst_axis_1e-16_ohm_m2": 10.9, "spin_polarisation_of_current_percent": -1}, "structure": {"cell": {"a": 2.999, "b": 4.25, "c": 8.5}, "sites": [["Ru", "1a", 0, 0, 0], ["Ru", "2r", 0, 0.5, 0.2518], ["Ir", "1c", 0, 0, 0.5], ["Ga", "1f", 0.5, 0.5, 0], ["Ga", "1h", 0.5, 0.5, 0.5], ["Ga", "2s", 0.5, 0, 0.2463]], "relaxed_in": "r²SCAN", "starting_structure": "a calculated one from the Alexandria database"}, "ground_state": {"method": "r²SCAN", "program": "dft", "energy_above_hull_meV_per_atom": 12, "magnetic_order": "ferromagnetic", "kind_of_order_is_decided_in_this_method": false}, "notes_on_the_results": {"notes": ["The plasma frequency is 6.73 eV along a, 6.57 along b and 5.60 along c, with a root mean square of 6.32.", "The resistivity times λ is 6.67 × 10⁻¹⁶ Ω m² along a, 8.55 along b and 10.9 along c, with a harmonic mean of 8.37.", "The mean plasma frequency is 4.44 eV for the majority spin and 4.49 eV for the minority spin, which add in squares. In these sums the two spins have 0.31 and 0.41 states per eV and atom, with root-mean-square velocities of 5.74 and 5.02 × 10⁵ m/s. With one relaxation time, the current's spin polarisation is 1%, in favour of the minority spin.", "The remaining notes are on the crystal's structure and ground state.", "The magnetic order is undecided, since the lowest states are too close to rank with confidence. DFT often gives a metal weak moments that the real one lacks, so this one's may not be real."]}, "run_times": {"this_property": ["r²SCAN single point with band energies, 9 runs (8 atoms, 768 k-points, spin-polarised): from 17 s (bands at 130 k-points) to 31 s (bands at 810 k-points) on 16 vCPUs (AMD EPYC), summing to 3.9 min.", "BoltzTraP2, band interpolation and Boltzmann transport, 4 runs (8 atoms, 14 bands): from 19 s (130 irreducible k-points) to 28 s (2,112 irreducible k-points) on 4 vCPUs (AMD EPYC), summing to 87 s.", "Together these used 68 vCPU-minutes."]}}